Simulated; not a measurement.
{"formula": "MgGa2S4", "space_group": "C2/c", "property": "the electronic and static permittivities, Born charges and optical vibrations at Γ", "method": {"name": "the dielectric response, starting from the crystal as relaxed in r²SCANh", "program": "our DFT code", "run_in": "r²SCANh", "by_quantity": ["birefringence: r²SCANh, of the electrons alone, at long wavelengths; in size", "refractive index: r²SCANh, of the electrons alone, at long wavelengths"], "in_general": "Perturbation theory gives the electronic permittivity and, except in most magnets, the Born charges. Where it can't take the ground state's functional, another stands in. Harmonic vibrations give the ions' part. Against measurements, r²SCAN's electronic permittivity was typically 5% off (HSE06's 2%), at worst 31% high or 66% low, and the top frequency 3%. Across 120 crystals, r²SCAN's static permittivity was typically 4% off below 20, and 21% above. Our DFT code gives the electrons' response and force constants. A repeat uses VASP. Our own scripts take slopes where runs give only forces or Berry phases, impose symmetry and sum rules, find the modes, and apply Gonze and Lee's formulas.", "caveats": ["Our DFT code calculated the response to a field and the vibrations at Γ by perturbation theory in r²SCANh, for the relaxed crystal. The force constants come from a coarser k-mesh than usual, and are corrected by the change that r²SCAN shows between the two. The field's k-mesh was a little too coarse. So the response is corrected by two thirds of the change that r²SCAN shows from that mesh to a converged one, since HSE06's electronic permittivity changed by about that share in our tests.", "Those differ slightly, which adds to the error of any difference between the runs, and can by itself fail a check."]}, "values": {"electronic_permittivity": 4.97, "static_permittivity": 9.0, "refractive_index": 2.229, "birefringence": 0.075, "lowest_optical_vibration_at_Γ_in_cm⁻¹": 58, "highest_vibration_at_Γ_without_the_longitudinal_shift_in_cm⁻¹": 457, "highest_vibration_at_Γ_with_the_longitudinal_shift_in_cm⁻¹": 457}, "structure": {"cell": {"a": 12.842, "b": 22.598, "c": 6.4, "beta": 108.51}, "sites": [["Mg", "4e", 0, 0.044, 0.25], ["Mg", "4e", 0, 0.2187, 0.25], ["Mg", "4e", 0, 0.8701, 0.25], ["Ga", "8f", 0.1859, 0.2995, 0.8547], ["Ga", "8f", 0.2106, 0.3748, 0.3838], ["Ga", "8f", 0.2148, 0.4597, 0.8848], ["S", "8f", 0.1063, 0.0441, 0.9804], ["S", "8f", 0.108, 0.1325, 0.4806], ["S", "8f", 0.1171, 0.3025, 0.4896], ["S", "8f", 0.1283, 0.217, 0.996], ["S", "8f", 0.1303, 0.3821, 0.0031], ["S", "8f", 0.1386, 0.4593, 0.5024]], "relaxed_in": "r²SCANh", "starting_structure": "a calculated one from the Materials Project"}, "notes_on_the_results": {"notes": ["Our DFT code calculated the response to a field and the vibrations at Γ by perturbation theory in r²SCANh, for the relaxed crystal. The force constants come from a coarser k-mesh than usual, and are corrected by the change that r²SCAN shows between the two. The field's k-mesh was a little too coarse. So the response is corrected by two thirds of the change that r²SCAN shows from that mesh to a converged one, since HSE06's electronic permittivity changed by about that share in our tests. Uncorrected, its mean is 4.92.", "Electronic permittivity ε∞, with the ions held: 5.00 along b, and from 4.79 to 5.12 in the plane of a and c, with a mean of 4.97. Well below the gap and above the vibrations, the mean gives a refractive index of 2.229, and the birefringence is 0.075.", "Born charges in e, as means over directions, with their range over an element's sites: Mg +2.21 to +2.57, Ga +2.50 to +2.60, S −1.93 to −1.81.", "Static permittivity, with the ions free and the cell held: 9.30 along b, and from 8.61 to 9.19 in the plane of a and c, with a mean of 9.04. Of the 4.07 that the ions add to the mean, 0.26 comes from the vibration at 235 cm⁻¹ (kinetic energy 49% Mg and 49% S). The lowest vibration that adds 0.1 or more is at 87 cm⁻¹ (70% S and 24% Ga), and adds 0.24. The polar vibrations' mean frequency, weighted by what each adds and taken over inverse squares, is 188 cm⁻¹. That leaves out those under 87 cm⁻¹, which together add only 0.08.", "Optical vibrations at Γ, without the longitudinal shift, run from 58 to 457 cm⁻¹, and number 123. The lowest one's kinetic energy is 70% Ga and 30% S, and the highest one's 77% S and 23% Ga. With the field that a long polar wave brings, the polar vibrations reach 451 cm⁻¹ at most, so the highest frequency is still the 457 of one that isn't polar."]}, "run_times": {"this_calculation": ["Our DFT code, r²SCANh DFPT Γ-point phonons with their ground state (42 atoms, 6 k-points): 4.3 h on 32 vCPUs (AMD EPYC).", "Our DFT code, r²SCAN DFPT Γ-point phonons with their ground state, 2 runs (42 atoms): 2.5 min (6 k-points) and 4.7 min (20 k-points) on 16 vCPUs.", "Our DFT code, r²SCANh single point (42 atoms, 9 k-points): 55 s on 16 vCPUs (Intel Xeon).", "Our DFT code, r²SCANh DFPT permittivity and Born charges with their ground state (42 atoms, 9 k-points): 15 min on 32 vCPUs (AMD EPYC).", "Our DFT code, r²SCAN DFPT permittivity and Born charges with their ground state (42 atoms, 9 k-points): 4.6 min on 16 vCPUs (Intel Xeon).", "Our DFT code, r²SCAN DFPT permittivity and Born charges with their ground state (42 atoms, 20 k-points, further k-points of its own for the field's response): 2.4 min on 16 vCPUs (AMD EPYC).", "Together these used 151 vCPU-hours."]}}